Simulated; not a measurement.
{"formula": "Ga7AlO12", "space_group": "P-1", "property": "a calculation that gave no result", "of": {"calculation": "a search for hops in a learned potential", "settings": {"ion": "O", "by": "interstitial"}}, "method": {"name": "a search for hops in a learned potential, for the crystal as relaxed in r²SCAN", "program": "UPET 0.3.1, and the DFT code"}, "notes": ["The remaining notes are on the crystal's structure and ground state.", "The gap in r²SCAN is typically 20 to 30% too narrow, by our tests."], "structure": {"cell": {"a": 7.48, "b": 7.593, "c": 8.363, "alpha": 72.73, "beta": 75.3, "gamma": 67.4}, "sites": [["Ga", "2i", 0.0273, 0.291, 0.2881], ["Ga", "2i", 0.0935, 0.0899, 0.7048], ["Ga", "2i", 0.1635, 0.6586, 0.0444], ["Ga", "2i", 0.2259, 0.4576, 0.4614], ["Ga", "2i", 0.2768, 0.0415, 0.0368], ["Ga", "2i", 0.3427, 0.8434, 0.4545], ["Ga", "2i", 0.4102, 0.4113, 0.7969], ["Al", "2i", 0.4709, 0.21, 0.2102], ["O", "2i", 0.0376, 0.3103, 0.5267], ["O", "2i", 0.0516, 0.276, 0.0557], ["O", "2i", 0.1235, 0.8831, 0.618], ["O", "2i", 0.1249, 0.8677, 0.1315], ["O", "2i", 0.197, 0.4721, 0.6954], ["O", "2i", 0.2207, 0.4358, 0.2195], ["O", "2i", 0.2924, 0.0622, 0.2753], ["O", "2i", 0.3099, 0.0189, 0.8047], ["O", "2i", 0.3752, 0.6338, 0.3697], ["O", "2i", 0.3802, 0.6229, 0.878], ["O", "2i", 0.4496, 0.2231, 0.4359], ["O", "2i", 0.4619, 0.1936, 0.9779]], "relaxed_in": "r²SCAN", "starting_structure": "an ordered model of a disordered alloy, made by putting other elements into a structure from the Materials Project or the Crystallography Open Database and relaxing it with the learned potential PET-OMat"}, "ground_state": {"method": "r²SCAN", "program": "dft", "energy_above_hull_meV_per_atom": 2, "magnetic_order": "none"}, "notes_on_the_results": {"notes": ["No barrier is given for interstitial O, since the search in the learned potential failed to reach the saddle of a hop that may decide the barrier, and a second search, in PET-OMat, gave no sound path either. So DFT had no sound path to calculate. The search ran in the learned potential PET-MAD, in a supercell of 80 atoms that repeats every 8.4 Å, with the crystal's lattice held. The interstitial and its saddles were then relaxed again in a cell of 320 atoms (15.2 Å), whose energies are given. The potential has no notion of charge. The interstitial can rest in several forms. Form A is at (0.11, 0.46, 0.79), with 1 Ga at 1.91 Å and 1 O at 1.44 Å. Form B, which is 0.04 eV higher, is at (0.48, 0.11, 0.42), with 1 Al at 1.84 Å and 1 O at 1.44 Å. Form C, which is 0.04 eV higher, is at (0.14, 0.28, 0.95), with 1 Ga at 1.90 Å and 1 O at 1.44 Å. Form D, which is 0.04 eV higher, is at (0.39, 0.03, 0.71), with 1 Al at 1.84 Å and 1 O at 1.44 Å. Form F, which is 0.09 eV higher, is at (0.02, 0.40, 0.07), with 1 Ga at 1.91 Å and 1 O at 1.44 Å. Form G, which is 0.06 eV higher, is at (0.23, 0.34, 0.76), with 1 Ga at 1.88 Å and 1 O at 1.46 Å. Form H, which is 0.09 eV higher, is at (0.44, 0.12, 0.55), with 1 Ga at 1.87 Å and 1 O at 1.46 Å. Form E is 0.03 eV higher. Energies are counted from the interstitial's lowest form. The interstitial's lowest hops are one from form C to form F, in which 2 atoms move together, by 0.92 and 0.89 Å, with its saddle at 0.18 eV; one from form A to form G, in which 2 atoms move together, by 0.96 and 0.89 Å, at 0.28 eV; one from form F to form H, in which 2 atoms move, but not in step, by 2.99 and 2.40 Å, at 1.17 eV; one from form C to form H, in which 2 atoms move together, by 2.44 and 2.19 Å, at 1.22 eV; one from form D to form G, in which 2 atoms move together, by 3.01 and 2.33 Å, at 1.27 eV. Of 80 candidate hops, 15 were followed to a saddle. As the potential relaxes them, without DFT, the hops that it followed to a saddle cross the crystal along [−1 1 1] at 1.29 eV, which is at best an upper limit. That figure doesn't count as a value. Halfway along, and roughly relaxed by the potential in the smaller cell, 4 hops whose saddles weren't reached lie at 0.08 eV (though its saddle is probably over 0.12), 0.10 eV, 0.34 eV and 0.41 eV. The search broke down there, so that is no result. Their bands had their highest images at 7.09 eV, 1.18 eV, 11.06 eV and 7.78 eV when given up, which is no result either. The search was then repeated with PET-OMat as the potential. As the potential relaxes them, without DFT, the hops that it followed to a saddle cross the crystal along [1 −1 0] at 1.81 eV, which is at best an upper limit. That figure doesn't count as a value. Halfway along, and roughly relaxed by the potential in the smaller cell, 4 hops whose saddles weren't reached lie at 0.12 eV, 0.34 eV, 0.35 eV and 0.55 eV. The search broke down there, so that is no result. 3 of their bands had their highest images at 34.37 eV, 5.74 eV and 3.34 eV when given up, which is no result either. Every barrier, place, length and energy here, but the perfect crystal's, comes from structures that the learned potential relaxed and DFT didn't. Fixed settings of the search for hops, unless a run says otherwise: BFGS relaxes the defect's forms to 0.015 eV/Å or for 150 steps, whichever comes first. Each hop is first relaxed halfway along, in up to 5 of the roomiest ways past the atoms in between. Only hops that may bear on a barrier, and a few more, get a band, by one of those ways. Another way gets one only if its middle lies below that band's top, so a lower way can be missed. A band starts with 5 to 9 images between its ends, and has springs of 1 eV/Å² and the improved tangent. FIRE moves it to 0.3 eV/Å or for 25 steps, and then, with its top image climbing and looser limits for the others, to 0.04 eV/Å or for 80 steps. A band that passes a resting place is split there. A top image that hasn't settled is then moved on its own, by BFGS. A hop is given up if its ends relax to other places, if over 0.12 eV/Å is left on its top image, or if an atom jumps over 2.2 Å between images. In a larger cell BFGS relaxes each form and saddle to 0.01 eV/Å or for 110 steps, with a saddle kept from moving along its band. Any band still running 120 minutes into the search is stopped, and so is any relaxation at 180 minutes. Within one search, any second potential only recalculates the energies, with no atom moved, and its figures aren't given here."]}, "run_times": {"this_calculation": ["The learned potential PET-MAD, relaxations and nudged elastic bands for an interstitial's hops, then single points of the smaller cell in PET-OMat (81 atoms, at least 15 paths, minima and saddles relaxed again with 321 atoms): 2.1 h on 16 vCPUs (Intel Xeon).", "The learned potential PET-OMat, relaxations and nudged elastic bands for an interstitial's hops, then single points of the smaller cell in PET-MAD (81 atoms, at least 18 paths, minima and saddles relaxed again with 321 atoms): 2.1 h on 16 vCPUs (AMD EPYC).", "Together these used 67 vCPU-hours."]}}